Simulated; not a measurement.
{"formula": "KLi3GeO4", "space_group": "P-1", "property": "surface energy and band edges", "of": {"face": "(0 0 1)", "termination": "O, with O at 0.54 Å and Li at 0.66 Å beneath it as cut"}, "method": {"name": "r²SCAN on a slab, with HSE06 for the band edges that are marked so", "program": "dft", "known_error": "In our tests on ten faces, ionisation energies were on average 0.4 eV off in HSE06 and 0.8 in r²SCAN, and up to 1.1 and 1.7 too low (MgO), and seven faces' affinities 0.3 and 0.4 eV off on average, and up to 0.9 and 1.2; the surface energy is untested."}, "notes": ["The band edges are the crystal's own, and leave out the face's states in the gap.", "The cut breaks 14.0 Li–O (1.95 to 2.10 Å) and 9.4 K–O (2.69 to 3.12 Å) bonds per nm², for the two new faces together.", "The slab is bare and stoichiometric. A learned potential (PET-OMat) chose its cut and starting positions, from which r²SCAN relaxed it, with its middle held. A reconstruction may have been missed.", "The remaining notes are on the crystal's structure and ground state.", "The gap in r²SCAN is typically 20 to 30% too narrow, by our tests."], "caution": "Some of these results are doubtful; see the notes after them.", "structure": {"cell": {"a": 5.83, "b": 7.447, "c": 9.889, "alpha": 83.47, "beta": 76.48, "gamma": 79.65}, "sites": [["K", "2i", 0.0014, 0.3836, 0.3845], ["K", "2i", 0.0414, 0.1412, 0.128], ["Li", "2i", 0.1897, 0.4485, 0.8969], ["Li", "2i", 0.1959, 0.1755, 0.6465], ["Li", "2i", 0.1889, 0.9439, 0.3958], ["Li", "2i", 0.4305, 0.0478, 0.8761], ["Li", "2i", 0.4645, 0.5744, 0.3714], ["Li", "2i", 0.4763, 0.322, 0.1136], ["Ge", "2i", 0.1655, 0.7061, 0.1484], ["Ge", "2i", 0.4427, 0.7907, 0.6342], ["O", "2i", 0.1401, 0.2038, 0.8491], ["O", "2i", 0.1787, 0.7111, 0.3244], ["O", "2i", 0.19, 0.9352, 0.593], ["O", "2i", 0.1929, 0.4859, 0.0905], ["O", "2i", 0.3482, 0.6093, 0.7573], ["O", "2i", 0.363, 0.8376, 0.0343], ["O", "2i", 0.3813, 0.3265, 0.5093], ["O", "2i", 0.3934, 0.1037, 0.278]], "relaxed_in": "r²SCAN", "starting_structure": "a measured one from the Crystallography Open Database", "slab": {"atoms": 108, "thickness_A": 28.8, "surface_cell": {"a": 5.83, "b": 7.45, "gamma": 79.7}}}, "values": {"surface_energy_J_per_m2": 0.69, "ionisation_energy_eV": 6.08, "electron_affinity_eV": 1.2, "ionisation_energy_hse06_eV": 6.88, "electron_affinity_hse06_eV": 0.89, "gap_at_face_eV": 4.21, "filled_surface_states_above_valence_top_eV": 0.48, "empty_surface_states_below_conduction_bottom_eV": 0.19, "tensile_surface_stress_averaged_over_directions_N_per_m": -0.2, "outer_atoms_move_out_from_slab_middle_A": {"O": -0.18}}, "ground_state": {"method": "r²SCAN", "program": "dft", "energy_above_hull_meV_per_atom": 0, "magnetic_order": "none"}, "notes_on_the_results": {"notes": ["The lowest of the face's empty states lies only 1.38 eV under the vacuum level, and so may reach well outside the face."]}, "run_times": {"this_property": ["The learned potential PET-OMat, first guess at the structure, which DFT may not use (36 atoms): 9 s on 4 vCPUs (Intel Xeon).", "The learned potential PET-OMat, screening and relaxations of candidate slabs, 5 runs: from 8 s (at most 128 atoms) to 9.7 min (at most 200 atoms, 6 faces) on 16 vCPUs, summing to 25 min.", "r²SCAN relaxation in a fixed cell, 7 runs (cell with vacuum): from 29 s (72 atoms, 9 k-points, 7 steps) to 4.0 min (252 atoms, 4 k-points, 9 steps) on 16 vCPUs (AMD EPYC), summing to 9.4 min.", "r²SCAN single point, 12 runs: from 7 s (36 atoms, 36 k-points) to 2.8 min (252 atoms, 4 k-points, cell with vacuum) on 16 vCPUs, summing to 9.0 min.", "r²SCAN single point with band energies, 3 runs (cell with vacuum): from 99 s (108 atoms, 12 k-points, bands at 29 k-points) to 5.7 min (252 atoms, 4 k-points, bands at 14 k-points) on 16 vCPUs, summing to 10 min.", "r²SCAN single point with band energies (36 atoms, 18 k-points, bands at 1 k-point): 13 s on 4 vCPUs (Intel Xeon).", "HSE06 single point with band energies (36 atoms, 18 k-points, bands at 1 k-point): 20 s on 16 vCPUs (AMD EPYC).", "HSE06 single point, 2 runs (cell with vacuum): 71 s (72 atoms, 6 k-points) and 2.2 min (108 atoms, 4 k-points) on 16 vCPUs (AMD EPYC).", "Together these used 15 vCPU-hours.", "These runs were for 4 cuts of its faces together."]}}